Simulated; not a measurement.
{"formula": "NdCoO3", "space_group": "Pnma", "property": "effective masses", "method": {"name": "r²SCAN+U without spin–orbit coupling or phonons, as the bare bands' conductivity masses, averaged over each edge's carriers at 300 K", "program": "Our DFT code and BoltzTraP2 26.3.1"}, "notes": ["A carrier's mass is the harmonic mean over directions.", "The distance to the next band is the least at one k-point, among the states within 0.1 eV of the edge.", "Real 4f levels, which are left out, can lie within the gap, and then take the place of a band edge.", "The remaining notes are on the crystal's structure and ground state.", "A real form can lie above another if it is made at high pressure or temperature. DFT can also misrank two forms, as r²SCAN puts rutile above anatase, and hcp Co above bcc.", "Nd is calculated as trivalent, with its 4f electrons held in the core, so their moment and levels are left out. Its PAW file is pslibrary's, regenerated with an added f projector that was set by agreement with VASP.", "In a compound of low-spin Fe, Co or Ni without moments, the gap in r²SCAN+U can be too wide as well as too narrow."], "caution": "Some of these results are doubtful; see the notes after them.", "structure": {"cell": {"a": 5.334, "b": 7.549, "c": 5.354}, "sites": [["Nd", "4c", 0.0349, 0.25, 0.4929], ["Co", "4a", 0, 0, 0], ["O", "4c", 0.4924, 0.25, 0.5703], ["O", "8d", 0.2185, 0.5379, 0.7187]], "relaxed_in": "r²SCAN+U (U = 2.3 eV on Co)", "starting_structure": "a calculated one from the Materials Project"}, "values": {"electron_mass_mₑ": 1.0, "electron_masses_by_direction_mₑ": {"along c": 0.96, "along b": 1.0, "along a": 1.0}, "electron_density_of_states_mass_mₑ": 4.7, "effective_density_of_conduction_states_at_300_K_per_cm3": 2.6e+20, "conduction_bottom_at": "Γ", "distance_to_the_next_conduction_band_eV": 0.0, "hole_mass_mₑ": 3.6, "hole_masses_by_direction_mₑ": {"along a": 2.4, "along b": 3.7, "along c": 6.6}, "hole_density_of_states_mass_mₑ": 6.5, "effective_density_of_valence_states_at_300_K_per_cm3": 4.1e+20, "valence_top_at": "Γ", "distance_to_the_next_valence_band_eV": 0.0}, "ground_state": {"method": "r²SCAN+U", "program": "our DFT code", "energy_above_hull_meV_per_atom": 7, "magnetic_order_without_4f_moments": "none"}, "notes_on_the_results": {"notes": ["The gap of these bands, 1.66 eV, is well under HSE06's, 2.90, but HSE06 can overstate the gaps of such compounds, so either may be the nearer.", "The remaining notes are on the crystal's structure and ground state.", "The crystal lies 7 meV per atom above another structure of this formula, one built by analogy with a form of LaCoO₃, in space group R-3c."], "on_the_method": {"known_error": "We have no test on bands as narrow as its holes', whose masses depend strongly on the functional and the U, and whose real carriers often hop as small polarons."}}, "run_times": {"this_property": ["Our DFT code, r²SCAN+U single point with band energies, 6 runs (20 atoms, 200 k-points): from 15 s (bands at 54 k-points) to 26 s (bands at 320 k-points) on 16 vCPUs (AMD EPYC), summing to 2.2 min.", "BoltzTraP2, band interpolation and Boltzmann transport (20 atoms, 13 bands, 788 irreducible k-points): 33 s on 4 vCPUs (AMD EPYC).", "Together these used 37 vCPU-minutes."]}}